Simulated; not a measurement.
{"title": "A matched pair for the selective deposition of ZrO₂: Zr(NMe₂)₄, with no inhibitor, on Co(0001) and on SiO₂", "precursor": "Zr(NMe₂)₄ [tetrakis(dimethylamido)zirconium]", "series": ["Selective deposition: Zr(NMe₂)₄ [tetrakis(dimethylamido)zirconium], with no inhibitor, on two surfaces. The first is each member in turn, and the second is amorphous SiO₂ with 4.1 OH per nm²", "Selective deposition: each precursor, with no inhibitor, on two surfaces. The first is bare Co(0001), and the second is amorphous SiO₂ with 4.1 OH per nm²"], "method": "Plane-wave PAW DFT, on periodic slabs. Learned potentials quenched any glass and proposed the poses and paths, and r²SCAN+rVV10 refined the lowest, so it gives the structures, bond lengths and charges. The other functionals' energies are single points on those structures, with hybrids only where the slab has a gap. A lower pose or path may exist, and only a few sorts of first reaction were searched.", "known_errors": "Such calculations failed our test of whether they predict a measured selectivity. A kinetic rule, which we fixed beforehand, turned their energies into a call of growth on one surface, on the other, or with no selectivity. It was right for 22 of 50 published cases (44%), where always saying “no selectivity” is right for 25. Of the 25 selective cases it got 6 and had 3 backwards, and it called 9 of the other 25 selective. Where all the functionals agreed it was right for 19 of 38. On 24 further cases it got 11, as does that same guess. This tests the slabs, the energies and that rule together, and says nothing of any one energy's accuracy. The simpler comparisons of rates that are given here weren't tested themselves, and neither they nor the methods' agreement should be read as a forecast of whether or where a film grows. Each surface is one small, ideal patch, which is taken to stay as it is. A rate is that of the most reactive site that was found, however scarce, so a face with few such sites can seem as reactive as one with many. Steps, grain boundaries, dirt, later reactions, the precursor's decomposition in the gas and the growth of nuclei are left out, so a ratio of first steps' rates isn't a film's selectivity. This method's transition states missed our check against measurements: r²SCAN+rVV10 put 18 of 19, mostly of small molecules on silicon and metals, lower against the gas than experiments do, and was off by 0.38 eV on average (76% of their mean size, or 3.7 decades in a rate at 250 °C), and rev-vdW-DF2 by 0.30 eV (59%). A second check judged r²SCAN+rVV10's mean errors by pass marks that we fixed beforehand. Its measurements are mostly of small molecules, and its desorptions mostly of weakly bound ones, near 200 K. The 55 free-energy barriers to desorption from metals were 22% off, mostly too high, which passes, but is no better than guessing one value for all (rev-vdW-DF2 was 30% off, mostly too low, and misses). Without Au and Ag r²SCAN+rVV10's error is 32%, which would miss. The 31 on bare oxides and graphite were 18% off, which passes (rev-vdW-DF2 was 29% off, and misses). The 20 prefactors of desorption were 1.5 decades off, mostly too high, which only just passes, but is no better than guessing one value for all. The 16 free-energy barriers to a first reaction on metals were 26% off, mostly too low, which misses (rev-vdW-DF2 was 26% off, mostly too low, and misses). The 14 free-energy barriers to a layer's decomposition on metals were 51% off, mostly too high, which misses, and is no better than guessing one value for all (rev-vdW-DF2 was 50% off, and misses). The worst was four times too high, in a perfect layer that left its fragments no free site, and 3 more layers gave no value. The 10 chances that a precursor reacts at a collision were 4.2 decades off, too high in 8, which misses, and is no better than guessing one value for all (rev-vdW-DF2 was 4.0 decades off, too high in 8, and misses). About half of those references are our estimates from the dose that saturates a face, whereas the calculation is for its best site. The 12 chances that H₂ or CH₄ reacts at a collision with a metal were 1.6 decades off, too high in 12, which passes (rev-vdW-DF2 was 1.0 decades off, too high in 10, and passes). The 43 full layers' densities were 27% off, which misses. On metals the outcome was right for 42 of 43 molecules that react on heating, and 18 of 27 that leave whole, which misses. Another 5 of its slowest cases hadn't ended. No rate was checked for a precursor of Mo, Ru or Hf, on a native oxide, or for any precursor on a layer. The SiO₂ slab isn't in its lowest form. The values here count from the slab as it was prepared, unless they say otherwise.", "definitions": "Energies are electronic ones, in eV, with no zero-point term. A binding energy, a top and a reaction energy count from the surface and the molecule apart, and are negative where they lie lower. A reaction's top is its highest saddle, or what stands in for one, and its products may lie higher still. Its barrier is that top above the whole molecule's bound state, as it's given. No barrier was searched between that state and the gas or a path's start, so the desorption barrier is taken as the binding's size. A reaction's values are those of the site where its path was followed, and its product may lie lower at another. A table of the fastest reaction's rates takes each method's own fastest at each temperature. A star marks what is bound to the surface, and ·H a molecule or ligand that has taken up a hydrogen.", "rates": {"about": "Rates are by transition-state theory, from each named method's energies on r²SCAN+rVV10's structures, with a value for each temperature. The spread is the range of the methods' logarithms. rev-vdW-DF2 and optB88-vdW are close kin, so their agreement shows little. Gases are ideal, with their translation, rigid rotation, symmetry number and spin. Calculated vibrations are r²SCAN+rVV10's harmonic ones, of the whole molecule and of the surface's light atoms that it engages. A small imaginary one counts as real, and any under 50 cm⁻¹ is raised to that. Estimated vibrations come from a rule of ours, which turns a gas's rigid motions into soft vibrations and is fitted to calculated ones, so their prefactors are only typical ones. On 919 calculated states, most of them outside that fit, it misses the free energy's thermal part by 12% on average (about 13-fold in a rate at 280 °C), and by far more with bulky ligands, so it's shifted to match a like calculated state where there is one. Every site is taken to cover 0.2 nm², to match the calculated one, to ignore its neighbours and to trap each molecule that strikes it while it's empty. Desorption follows from that by detailed balance. “At once” marks a constant over kT/h, about 10¹³ s⁻¹, where this theory fails and no spread is given. A reaction's rate is how fast an unreacted site is converted for good, if that were its only reaction. A product can fall back until its by-product leaves, or until a further step uses it up, which is assumed to take a second. Only the time that a site spends unreacted is counted, so a rate can exceed that step's. A reaction with no barrier, whose product lies below the bound molecule, is taken straight from the gas, with no wait as that molecule, so its rate is an upper limit. An H atom that splits off an arriving molecule on a metal is assumed not to return. The rate includes the wait for a molecule, so it can't exceed the collisions, and methods that all reach that limit may still differ on the barrier. Tunnelling, other conformers and a weakly bound molecule's free gliding are left out, so the spread isn't the whole error. These are single steps on an ideal face, and not rates of growth.", "celsius": [150, 250, 350], "pressures_Pa": {"precursor": 10}}, "surfaces": {"Co(0001)": {"is": "bare Co(0001)", "work_function_eV": {"r²SCAN+rVV10": 5.11}}, "SiO₂": {"is": "amorphous SiO₂ with 4.1 OH per nm²", "note": "This is one patch of 1.5 nm² of one glass, whose sites differ from each other and from other patches'. It has strained small rings, and hollows about 5 Å deep.", "slab's_band_edges_from_the_vacuum_eV": {"r²SCAN+rVV10": {"highest_filled": -8.15, "lowest_empty": -1.93}, "HSE06-D3(BJ)": {"highest_filled": -9.09, "lowest_empty": -1.75}}}}, "precursor_on_the_clean_surfaces": {"Co(0001)": {"cell": "0.84 nm², 64 atoms before the gas, 3×3 k-points and 510 eV", "doubts": ["Some of these results are doubtful; see the notes after them."], "whole_molecule": {"held_by": "2 bonds between its N and the face's Co and 4 bonds between its Zr and the face's Co", "shortest_distances_Å": {"its N to the face's Co": 2.01, "its Zr to the face's Co": 2.9}, "its_most_stretched_bond": "Zr–N, by 13%", "bader_charge_of_the_bound_molecule_e": -0.02, "binding_energy_eV": {"r²SCAN+rVV10": -2.76, "rev-vdW-DF2": -2.36, "optB88-vdW": -2.58, "spread": "0.40 eV (14%)"}, "vibrations": "calculated", "desorption": {"log10_prefactor_per_second_at_250_C": 23.0, "log10_rate_constant_per_second": {"r²SCAN+rVV10": [-9.0, -2.9, 1.2], "rev-vdW-DF2": [-4.3, 1.0, 4.5], "optB88-vdW": [-6.9, -1.2, 2.7], "spread": [4.7, 3.9, 3.3]}}}, "fastest_reaction_by_r²SCAN+rVV10_at_250_C": {"equation": "Zr(NMe₂)₄ → C₈H₂₃N₄Zr* + H*, by C–H scission", "doubts": ["Some of these results are doubtful; see the notes after them."], "sort": "scission of one of its C–H bonds", "lengths_at_its_top_Å": {"C–H, parting": 1.48}, "bader_charge_of_the_gas's_atoms_at_its_end_e": -0.69, "barrier_eV": {"r²SCAN+rVV10": 0.63, "rev-vdW-DF2": 0.68, "optB88-vdW": 0.76, "spread": "0.13 eV (21%)"}, "top_eV": {"r²SCAN+rVV10": -2.13, "rev-vdW-DF2": -1.68, "optB88-vdW": -1.82, "spread": "0.45 eV (21%)"}, "reaction_energy_eV": {"r²SCAN+rVV10": -3.06, "rev-vdW-DF2": -2.54, "optB88-vdW": -2.59, "spread": "0.52 eV (17%)"}, "vibrations": "calculated and estimated", "log10_prefactor_per_second_at_250_C": 13.2, "notes_on_the_results": {"doubts": ["By r²SCAN+rVV10 at 250 °C its H could return within a second, so its rate holds only if that H is carried off.", "On its path the molecule comes near its periodic image, so the values include that contact.", "Its reaction energy is that of a lower form of the product, to which no way was calculated."]}}, "log10_rate_of_the_fastest_reaction_per_site_per_second": {"r²SCAN+rVV10": [4.2, 4.1, 4.1], "rev-vdW-DF2": [4.2, 4.1, 4.1], "optB88-vdW": [4.2, 4.1, 4.1], "spread": [0.0, 0.0, 0.0]}, "other_reactions": [{"equation": "Zr(NMe₂)₄ → Zr(NMe₂)₃* + NMe₂*", "doubts": ["Some of these results are doubtful; see the notes after them."], "r²SCAN+rVV10": {"top_eV": -2.38, "reaction_energy_eV": -2.63}, "notes_on_the_results": {"doubts": ["At 250 °C its product mostly falls back.", "On its path the molecule comes near its periodic image, so the values include that contact."]}}], "notes_on_the_results": {"doubts": ["The bound molecule comes within 2.5 Å of its periodic image, so its energy includes that contact."]}}}, "comparison": {"about": "These are calculated steps on ideal slabs, and no forecast of whether or where a film grows, even where the methods agree. A rule that we built on such steps called 22 of 50 published cases of selective deposition rightly (44%), where always saying “no selectivity” gets 25. What follows comes from the same states as the rates above. The precursor's uptake is how often an empty site gains it for at least a second. Where the bound molecule stays that long, every collision is assumed to count, less any that a calculated saddle before that state turns back. Otherwise it's the collisions times the chance of its likeliest reaction that leaves its central atom there. It has a range where a product can fall back or carry that atom off, or where the whole molecule, if it ignored its neighbours, would fill most sites but leaves within a second, as the further step that uses that state up takes a second or no time. Where r²SCAN+rVV10 has a by-product leave within that second, its calculated exit is the further step, and gives no range.", "log10_of_the_precursor's_uptake_on_Co(0001)_over_that_on_SiO₂": {"r²SCAN+rVV10": [0.0, 0.0, 0.0], "rev-vdW-DF2": [0.0, 0.0, 0.0], "optB88-vdW": [0.0, 0.0, 0.0], "spread": [0.0, 0.0, 0.0]}, "at_250_C": "By r²SCAN+rVV10, on Co(0001) the precursor binds by 2.8 eV and stays, and is assumed to be taken up at every collision, which is an upper limit, as any barrier on its way in is left out. On SiO₂ the precursor is taken up by reacting (O–H* + Zr(NMe₂)₄ → O–Zr(NMe₂)₃* + HNMe₂, with further changes of bonds), at about 10^4 s⁻¹. On SiO₂ DFT didn't search for a barrier on the way to that path's start, so the rate may be too high. Its calculated uptake is within tenfold on the two by all 3 methods. It's over 1 s⁻¹ on both by all 3 methods."}, "run_times": {"about": "Measured hours of all the calculations that this pair draws on, most of which other records share. A card is a GPU.", "programs": ["dft", "dft", "PET-MAD-S 1.6.0", "PET-OMat-S 1.0.0", "simple-dftd3 1.7"], "r²SCAN+rVV10": {"core_hours": 1150.94}, "rev-vdW-DF2": {"core_hours": 21.62}, "optB88-vdW": {"core_hours": 19.79}, "HSE06-D3(BJ)": {"core_hours": 6.29}, "ωB97M-V": {"core_hours": 11.18, "card_hours": 0.01}, "searches, and other runs": {"core_hours": 130.51, "card_hours": 0.06}}}